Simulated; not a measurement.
{"title": "Diffusion of C through C49 TiSi₂, as an interstitial", "series": ["C in silicides, between the sites", "Light impurities in C49 TiSi₂, between the sites"], "method": "Plane-wave PAW DFT in VASP 6.6.1, in a neutral periodic cell of the ideal crystal, of fixed size, with no spin–orbit coupling. The supercells have no spin, though PBEsol tested the guest's main structures for a moment. The learned potentials PET-OMat-S 1.0 and PET-MAD-S 1.6 proposed structures and shaped the optimiser's steps, and give none of the values. r²SCAN relaxed them with quicker settings: a coarse 2×2×2 k-mesh, a smearing of 0.2 eV, a cutoff of 400 eV, and softer PAW datasets, some with fewer semicore shells. Those also gave the guest's force constants, by central differences with the host held still. Its final energies are single points at 500 eV, with the recommended or harder datasets, on a 5×5×5 mesh in the coarse mesh's density (Harris's energy), extrapolated from a smearing of 0.1 eV to none. For those each structure was given any symmetry that it had within 0.1 Å, and stretched to those datasets' lattice, which was relaxed at 800 eV. r²SCAN+rVV10, PBEsol and RPBE gave single points at those structures on the coarse mesh, stretched to each one's own lattice (for r²SCAN+rVV10 only to first order, by the pressure), and take r²SCAN's correction for the mesh and its force constants. Each relaxed its own gases and elements.", "search": "Between them the potentials found 19 forms and tried 146 paths. r²SCAN's runs on those that could matter numbered 34 for single points, 2 for relaxations and 12 for searches for saddles. Each new saddle that converged was followed down to its ends. Twenty random cases were searched again, harder and from another seed but with the same potentials. They gave no path that was over 0.02 eV (1%) lower. The guest may push out a host atom that stays near, but the crystal has no other defect. In a real film, grain boundaries are often much faster than the lattice.", "definitions": "A migration barrier is the highest saddle of the lowest path found on which the guest can travel without end in those directions, over its lowest form. Directions are on the conventional cell's three axes. The diffusivity is a lone interstitial's, from harmonic transition-state theory for each hop found, summed over the crystal's network of them. It counts only the guest's own vibrations, and leaves out the host's, tunnelling, recrossing, expansion, melting and changes of phase. The theory fails where a barrier is under a few kT, and an error of 0.1 eV is 0.75 decades at 400 °C. The activation energy and D₀ are those of the tangent to ln D against 1/kT. The permeability is the interstitials' steady flux times a film's thickness, with 1 bar of each named gas on one side and no guest on the other. It assumes a dilute solution, surfaces in equilibrium with the gases, and that no compound of the guest forms, so under a reactive gas it's only a coefficient, to be scaled down to the guest's real activity. A relaxation volume is the defect's swelling of the crystal at a fixed shape: the rise in the cell's pressure times its volume, over the bulk modulus for an even scaling of the perfect crystal. A free crystal's can differ much where the crystal is anisotropic or its atoms shift under pressure, and a small one even in sign. The strain energy is roughly what the even swelling would release, and hasn't been taken off.", "known_errors": "The main method was set against measurements of B, C, N or O in compounds: 1 of its activation energies was off by 8% (0.17 eV too high). That had too few cases for a verdict. Any other quantity here is unchecked. In tests, a still finer mesh moved barriers by up to 0.04 eV (3%) in eight cases, harder datasets at 600 eV by up to 0.01 eV (1%) in six, and a self-consistent density by as much in five. The fine mesh's own correction can be 0.2 eV (about 10%), so the path that the coarse one chose may not be quite the lowest. The cell's size wasn't tested. Relaxation volumes come from the coarse mesh, and were up to 12% off for five interstitials, and probably about 20% for copper's vacancy, though one doubtful test gave 50%. A hop that seemed to lie well under the highest had only one single point, which can miss its top.", "host": {"name": "C49 TiSi₂", "structure": "ZrSi₂ type (C49)", "space_group": "Cmcm (63)", "r²SCAN lattice constants, Å": [3.53, 13.537, 3.567], "r²SCAN bulk modulus, under a uniform stretch with no relaxation, GPa": 145, "supercell": "120 sites, about 13 Å or more from their images", "formation energy, eV per atom": {"r²SCAN": -0.54, "r²SCAN+rVV10": -0.57, "PBEsol": -0.67, "RPBE": -0.52}, "r²SCAN mean Bader charges, e": {"Ti": 1.23, "Si": -0.61}}, "traps": "In r²SCAN, the Si vacancy binds this guest by 1.14 eV. In r²SCAN, the Ti vacancy binds this guest by 0.62 eV. With vacancies in equilibrium, r²SCAN has at most about 10^-4 of the guests as interstitials at 400 °C. So a measured diffusivity would be that much lower, unless the guest moves faster with vacancies, which wasn't calculated. Such traps lower the effective diffusivity, but not the steady permeation by interstitials.", "values": {"migration barrier along [0 0 1], eV": {"static": {"r²SCAN": 1.69, "r²SCAN+rVV10": 1.71, "PBEsol": 1.75, "RPBE": 1.58}, "with zero-point energies": {"r²SCAN": 1.66, "r²SCAN+rVV10": 1.67, "PBEsol": 1.71, "RPBE": 1.54}}, "migration barrier within the (0 1 0) plane, eV": {"static": {"r²SCAN": 1.72, "r²SCAN+rVV10": 1.73, "PBEsol": 1.75, "RPBE": 1.62}, "with zero-point energies": {"r²SCAN": 1.68, "r²SCAN+rVV10": 1.69, "PBEsol": 1.71, "RPBE": 1.58}}, "migration barrier in all three dimensions, eV": {"static": {"r²SCAN": 1.98, "r²SCAN+rVV10": 1.98, "PBEsol": 1.89, "RPBE": 1.8}, "with zero-point energies": {"r²SCAN": 1.93, "r²SCAN+rVV10": 1.93, "PBEsol": 1.84, "RPBE": 1.76}}, "agreement": "r²SCAN, r²SCAN+rVV10, PBEsol and RPBE put the lowest static barrier from 1.58 to 1.75 eV, a spread of 10% of r²SCAN's value.", "diffusivity in the fastest direction": {"direction, in r²SCAN at 400 °C": "along [0 0 1]", "log₁₀ D, with D in m²/s": {"100 °C": {"r²SCAN": -28.5, "r²SCAN+rVV10": -28.7, "PBEsol": -29.1, "RPBE": -27.0}, "400 °C": {"r²SCAN": -18.3, "r²SCAN+rVV10": -18.4, "PBEsol": -18.7, "RPBE": -17.6}, "800 °C": {"r²SCAN": -13.7, "r²SCAN+rVV10": -13.7, "PBEsol": -13.9, "RPBE": -13.2}}, "activation energy at 400 °C, eV": {"r²SCAN": 1.68, "r²SCAN+rVV10": 1.69, "PBEsol": 1.73, "RPBE": 1.57}, "log₁₀ D₀ at 400 °C, with D₀ in m²/s": {"r²SCAN": -5.7, "r²SCAN+rVV10": -5.7, "PBEsol": -5.8, "RPBE": -5.8}}, "diffusivity in the slowest direction": {"direction, in r²SCAN at 400 °C": "along [0 1 0]", "log₁₀ D, with D in m²/s": {"100 °C": {"r²SCAN": -31.9, "r²SCAN+rVV10": -31.8, "PBEsol": -30.7, "RPBE": -29.5}, "400 °C": {"r²SCAN": -20.1, "r²SCAN+rVV10": -20.1, "PBEsol": -19.5, "RPBE": -18.8}, "800 °C": {"r²SCAN": -14.7, "r²SCAN+rVV10": -14.7, "PBEsol": -14.4, "RPBE": -13.9}}, "activation energy at 400 °C, eV": {"r²SCAN": 1.95, "r²SCAN+rVV10": 1.95, "PBEsol": 1.85, "RPBE": 1.77}, "log₁₀ D₀ at 400 °C, with D₀ in m²/s": {"r²SCAN": -5.5, "r²SCAN+rVV10": -5.5, "PBEsol": -5.6, "RPBE": -5.6}}, "log₁₀ of the permeability in the fastest direction, in atoms m⁻¹ s⁻¹": {"under CH₄ and H₂": {"100 °C": {"r²SCAN": -40.7, "r²SCAN+rVV10": -39.7, "PBEsol": -41.2, "RPBE": -39.0}, "400 °C": {"r²SCAN": -10.2, "r²SCAN+rVV10": -9.6, "PBEsol": -10.4, "RPBE": -9.2}, "800 °C": {"r²SCAN": 4.2, "r²SCAN+rVV10": 4.6, "PBEsol": 4.1, "RPBE": 4.8}}}}, "the lowest form, in r²SCAN": {"form": "The guest lies 1.79 Å from the nearest site, which is one of Ti.", "guest's nearest atoms' distances, Å": {"Si": [1.89, 1.89, 1.92], "Ti": [2.0, 2.0]}, "guest's Bader charge, e": -2.51, "guest's Bader volume, Å³": 12.8, "quanta of the guest's vibrations, meV": [61, 85, 94], "relaxation volume, Å³": 10.7, "strain energy of the fixed cell, eV": 0.03, "atoms around the guest (x y z from it, Å)": "Si -1.74 -0.73 0.00; Si 1.74 -0.73 0.00; Si 0.00 1.92 0.00; Ti 0.00 -0.10 -1.99; Ti 0.00 -0.10 1.99; Ti 0.00 -2.95 0.00; Si -1.79 1.90 -1.83; Si -1.79 1.90 1.83; Si 1.79 1.90 -1.83; Si 1.79 1.90 1.83; Si -1.75 -2.31 -1.81; Si -1.75 -2.31 1.81; Si 1.75 -2.31 -1.81; Si 1.75 -2.31 1.81"}, "the highest saddle for travel along [0 0 1], in r²SCAN": {"on a hop in which": "the guest moves 1.09 Å", "form": "The guest lies 1.29 Å from the nearest site, which is one of Si.", "guest's nearest atoms' distances, Å": {"Si": [1.78, 1.92, 1.92], "Ti": [1.91]}, "guest's Bader charge, e": -2.42, "guest's Bader volume, Å³": 13.3, "quanta of the guest's vibrations across the path, meV": [66, 103], "relaxation volume, Å³": 12.9, "strain energy of the fixed cell, eV": 0.04, "atoms around the guest (x y z from it, Å)": "Si 0.00 0.89 1.54; Ti 0.00 -1.76 -0.74; Si -1.74 0.57 -0.60; Si 1.74 0.57 -0.60; Si 0.00 0.57 -2.50; Si -1.77 -2.14 1.15; Si 1.77 -2.14 1.15; Si 0.00 3.15 -0.57; Ti 0.00 -1.43 2.96; Ti 1.81 2.62 1.22; Ti -1.81 2.62 1.22"}, "the highest saddle for travel within the (0 1 0) plane, in r²SCAN": {"on a hop in which": "the guest moves 1.85 Å", "form": "The guest lies 1.7 Å from the nearest site, which is one of Si.", "guest's nearest atoms' distances, Å": {"Si": [1.83, 1.85, 1.88], "Ti": [1.97]}, "guest's Bader charge, e": -2.47, "guest's Bader volume, Å³": 13.2, "quanta of the guest's vibrations across the path, meV": [74, 96], "relaxation volume, Å³": 11.6, "strain energy of the fixed cell, eV": 0.04, "atoms around the guest (x y z from it, Å)": "Si 0.66 -1.53 0.77; Si 0.80 1.36 -0.98; Si -1.04 1.29 0.88; Ti -1.24 -0.95 -1.19; Ti 2.41 -0.75 -0.99; Si 2.48 1.24 0.82; Ti -1.10 -0.78 2.56; Si 0.70 1.24 2.60; Si 0.67 -1.45 -2.83; Si -1.12 1.19 -2.81; Si -2.86 1.19 -1.03; Si 0.64 -3.05 -1.06; Si -2.89 -1.45 0.76; Ti 0.69 3.26 0.80"}, "the highest saddle for travel in all three dimensions, in r²SCAN": {"on a hop in which": "the guest moves 1.8 Å", "form": "The guest lies 1.24 Å from the nearest site, which is one of Si.", "guest's nearest atoms' distances, Å": {"Si": [1.81, 1.82, 1.92], "Ti": [2.13, 2.13]}, "guest's Bader charge, e": -2.66, "guest's Bader volume, Å³": 13.6, "quanta of the guest's vibrations across the path, meV": [46, 98], "relaxation volume, Å³": 9.9, "strain energy of the fixed cell, eV": 0.03, "atoms around the guest (x y z from it, Å)": "Si 0.00 1.79 -0.31; Si 0.00 -0.75 1.65; Si 0.00 -0.21 -1.91; Ti 1.86 -1.00 -0.22; Ti -1.86 -1.00 -0.22; Ti -1.78 1.86 1.55; Ti 1.78 1.86 1.55; Si 0.00 -3.03 -0.21; Ti -1.80 1.90 -2.06; Ti 1.80 1.90 -2.06; Si 0.00 1.13 3.27"}, "path": {"about": "These hops can be repeated without end, with any steps between forms that differ by under 0.35 Å, which are taken to have no barrier and aren't listed. Energies here are r²SCAN's with the quicker settings, which can be 0.1 eV or more off, over form A, which is the lowest. A form with no energy wasn't fully relaxed in DFT, and its shape may be a learned potential's.", "forms": {"A": {"energy, eV": 0.0, "form": "The guest lies 1.79 Å from the nearest site, which is one of Ti.", "guest's nearest atoms' distances, Å": {"Si": [1.89, 1.89, 1.92], "Ti": [2.0, 2.0]}}, "B": {"energy, eV": null, "form": "The guest lies 1.05 Å from the nearest site, which is one of Si.", "guest's nearest atoms' distances, Å": {"Si": [1.75, 2.05, 2.05], "Ti": [1.91]}}, "C": {"energy, eV": null, "form": "The guest lies 1.58 Å from the nearest site, which is one of Ti.", "guest's nearest atoms' distances, Å": {"Si": [1.91, 1.92, 1.92, 1.92], "Ti": [1.95]}}}, "hops": [{"from": "A", "to": "B", "in which": "the guest moves 1.35 Å", "top, eV": 1.58}, {"from": "B", "to": "C", "in which": "the guest moves 1.09 Å", "top, eV": 1.64}, {"from": "C", "to": "B", "in which": "the guest moves 1.09 Å", "top, eV": 1.64}, {"from": "B", "to": "A", "in which": "the guest moves 1.35 Å", "top, eV": 1.58}]}, "run_times": ["a perfect crystal, relaxed in r²SCAN in VASP, 5 runs (2 to 6 atoms): 68 to 1,802 s each on 32 vCPUs (AMD EPYC, Intel Xeon).", "a perfect crystal, relaxed in PBEsol in VASP, 4 runs (2 to 6 atoms): 35 to 1,110 s each on 32 vCPUs (AMD EPYC).", "a perfect crystal, relaxed in RPBE in VASP, 4 runs (2 to 6 atoms): 33 to 1,062 s each on 32 vCPUs (AMD EPYC, Intel Xeon).", "a perfect crystal, relaxed in r²SCAN+rVV10 in VASP, 4 runs (2 to 6 atoms): 68 to 1,292 s each on 32 vCPUs (AMD EPYC, Intel Xeon).", "a reference gas, relaxed in r²SCAN in VASP, with its vibrations, 2 runs (2 to 5 atoms): 197 to 443 s each on 16 vCPUs (AMD EPYC).", "a reference gas, relaxed in PBEsol in VASP, with its vibrations, 2 runs (2 to 5 atoms): 195 to 223 s each on 16 vCPUs (AMD EPYC).", "a reference gas, relaxed in RPBE in VASP, with its vibrations, 2 runs (2 to 5 atoms): 90 to 269 s each on 16 vCPUs (AMD EPYC, Intel Xeon).", "a reference gas, relaxed in r²SCAN+rVV10 in VASP, with its vibrations, 2 runs (2 to 5 atoms): 550 to 2,214 s each on 16 vCPUs (AMD EPYC).", "single points in r²SCAN and r²SCAN+rVV10 in VASP, with Bader charges by critic2, and r²SCAN's levels on the fine mesh, 9 runs (120 to 121 atoms): 3,893 to 10,058 s each on 32 vCPUs (AMD EPYC, Intel Xeon).", "a PBEsol single point in VASP, on the coarse mesh, 9 runs (120 to 121 atoms): 528 to 824 s each on 16 vCPUs (AMD EPYC, Intel Xeon).", "a RPBE single point in VASP, on the coarse mesh, 9 runs (120 to 121 atoms): 640 to 818 s each on 16 vCPUs (AMD EPYC, Intel Xeon).", "a search for forms and paths with the learned potential PET-OMat-S 1.0, which only proposes structures (121 atoms): 793 s on 8 vCPUs (Intel Xeon).", "a search for forms and paths with the learned potential PET-MAD-S 1.6, which only proposes structures (121 atoms): 1,758 s on 8 vCPUs (AMD EPYC).", "the choice of the next runs, with any further paths from the learned potential PET-OMat-S 1.0, 9 runs: 2 to 156 s each on 4 vCPUs (AMD EPYC, Intel Xeon).", "a r²SCAN single point in VASP, to screen a proposed structure, 34 runs (121 atoms): 544 to 1,457 s each on 16 vCPUs (AMD EPYC, Intel Xeon).", "a r²SCAN relaxation in VASP, with the guest's force constants, 2 runs (121 atoms): 2,153 to 2,316 s each on 32 vCPUs (AMD EPYC, Intel Xeon).", "a r²SCAN search for a saddle in VASP, with the guest's force constants and a descent to its ends, 12 runs (121 atoms): 2,444 to 10,797 s each on 32 vCPUs (AMD EPYC, Intel Xeon).", "PBEsol single points in VASP, with and without spin, 2 runs (121 atoms): 2,028 to 2,247 s each on 16 vCPUs (AMD EPYC, Intel Xeon)."]}